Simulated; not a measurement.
{"formula": "BaAgSb", "space_group": "P6_3/mmc", "property": "point defect", "of": {"defect": "Ag vacancy"}, "method": {"name": "HSE06 supercell at one k-point, with the atoms held where r²SCAN+rVV10 left them after a search in PBEsol, and corrected for its size", "program": "VASP 6.6.1, with our DFT code for the band gap and the permittivities, and pydefect 0.10.1 for the correction", "known_error": "This sort of defect wasn't checked systematically, but donors' levels deeper than 0.1 eV were 0.3 eV from measured ones on average, and anion vacancies' 0.5 eV."}, "notes": ["Charges from +1 to −1 were calculated, in a supercell of 48 atoms whose images lie 9.7 Å apart. There, at one mean-value k-point, away from Γ, VASP relaxed six defect structures with PBEsol, and then, with r²SCAN+rVV10, the best at each charge that the defect held. A relaxation stops, often at its first step in the second functional, once it is predicted to gain under 4 meV more in the first or 8 meV in the second, and that gain is counted. One that runs out of steps may have up to 50 meV left. The size correction (after Kumagai and Oba) uses a static permittivity of 19 to 20 by axis.", "A shallow level's depth isn't the hybrid's own, since the model takes its mass and permittivity from the study in r²SCAN.", "The remaining notes are on the crystal's structure and ground state.", "With spin–orbit coupling a gap in r²SCAN+rVV10 is usually too narrow, so it needn't be nearer the real one than the gap without."], "caution": "The crystal's structure or ground state is in some doubt; see the notes after the results.", "values": {"host_band_gap_eV": 0.51, "stable_charges": [0, -1], "transition_levels": [{"charges": "0/-1", "above_valence_band_eV": 0.0, "below_conduction_band_eV": 0.51, "kind": "shallow acceptor"}]}, "structure": {"cell": {"a": 4.843, "c": 9.202}, "sites": [["Ba", "2a", 0, 0, 0], ["Ag", "2c", "1/3", "2/3", 0.25], ["Sb", "2d", "1/3", "2/3", 0.75]], "relaxed_in": "r²SCAN+rVV10", "starting_structure": "a calculated one from the Materials Project"}, "ground_state": {"method": "r²SCAN+rVV10", "program": "our DFT code", "energy_above_hull_meV_per_atom": 0, "magnetic_order": "none"}, "notes_on_the_results": {"notes": ["VASP then ran HSE06 on two of the defect's structures and on the perfect cell, with the atoms held. Those are the states that were stable in r²SCAN or might become so, and the hybrid hasn't tested any other charge. The valence-band top is the perfect cell's highest level, moved by r²SCAN's step from its k-point to the true top, and the gap of 0.5 eV is HSE06's by our DFT code. These values leave out spin–orbit coupling, which narrows the ground state's gap by 0.16 eV.", "As the Fermi level rises through the gap, the defect's charge goes from 0 to −1. (0/−1) is shallow: no deeper state of its hole was found, and a hydrogen-like model with a calculated band mass of 0.16 free-electron masses binds it by under 0.01 eV. No positive state was found to be stable in the gap.", "Counting from the valence-band top, the study from r²SCAN+rVV10's energies, in the same gap, has (0/−1) shallow, under 0.01 eV from the valence-band top by a hydrogen-like model.", "At a charge of −1, its 3 nearest Sb (at first 2.80 Å away) move about 0.05 Å inwards.", "The remaining notes are on the crystal's structure and ground state.", "In r²SCAN+rVV10, a gap as narrow as this crystal's is often half the real one, or less."]}, "run_times": {"this_property": ["Our DFT code, r²SCAN single point, 2 runs (6 atoms): 6 s (75 k-points) and 8 s (256 k-points) on 4 vCPUs (AMD EPYC).", "Our DFT code, r²SCAN single point with band energies, 4 runs (6 atoms): from 5 s (144 k-points, bands at 4 k-points) to 11 s (196 k-points, bands at 84 k-points) on 4 vCPUs (AMD EPYC), summing to 30 s.", "Our DFT code, HSE06 single point (6 atoms, 108 k-points): 20 s on 16 vCPUs (AMD EPYC).", "Our DFT code, r²SCAN DFPT Γ-point phonons, permittivity and Born charges with their ground state (6 atoms, 196 k-points, 726-point k-mesh for the density and further k-points of its own for the field's response): 65 s on 16 vCPUs (AMD EPYC).", "pydefect, finite-size charge corrections, 12 runs: 2 to 3 s each on 4 vCPUs, summing to 29 s.", "Its runs, timed or not, include those on the perfect crystal, and the semilocal search for the defect's structures."]}}